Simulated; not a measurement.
{"formula": "RbVO(SO4)2", "space_group": "P2_12_12_1", "property": "band gap", "method": {"name": "HSE06, without phonons or spin–orbit coupling, but for the values that name the coupling", "program": "dft", "known_error": "In our tests on 25 oxides of early transition metals to which it gave 2 to 4 eV, HSE06 missed the measured gap, mostly an edge of absorption, by 0.4 eV on average, and was usually too wide."}, "notes": ["Coordinates of k are in the reciprocal axes of the conventional cell."], "structure": {"cell": {"a": 4.952, "b": 8.907, "c": 16.89}, "sites": [["Rb", "4a", 0.225, 0.0868, 0.0618], ["V", "4a", 0.2458, 0.1677, 0.3091], ["S", "4a", 0.2428, 0.3795, 0.5743], ["S", "4a", 0.2479, 0.7715, 0.3006], ["O", "4a", 0.0197, 0.1943, 0.2149], ["O", "4a", 0.0256, 0.9189, 0.8874], ["O", "4a", 0.0435, 0.3313, 0.7626], ["O", "4a", 0.0535, 0.5842, 0.1404], ["O", "4a", 0.2101, 0.2308, 0.8852], ["O", "4a", 0.2149, 0.5123, 0.012], ["O", "4a", 0.2428, 0.3325, 0.3394], ["O", "4a", 0.244, 0.0833, 0.762], ["O", "4a", 0.2427, 0.7764, 0.0542]], "relaxed_in": "r²SCAN", "starting_structure": "a calculated one from the Materials Cloud three-dimensional crystals database, as copied in the data set Massive Atomic Diversity"}, "values": {"band_gap_eV": 3.22, "gap_type": "direct", "valence_top_at": "Γ", "conduction_bottom_at": "Γ", "least_direct_gap_eV": 3.22, "band_gap_with_spin_orbit_eV": 3.22}, "ground_state": {"method": "r²SCAN", "program": "dft", "energy_above_hull_meV_per_atom": 0, "band_gap_eV": 1.96, "magnetic_order": "none"}, "notes_on_the_results": {"notes": ["The conduction bands are as low at the zone-boundary point k = (0, 0, 0.5), to within 0.01 eV.", "Spin–orbit coupling doesn't change the gap in r²SCAN on this structure, and so is taken not to change HSE06's."]}, "run_times": {"this_property": ["HSE06 single point with band energies (52 atoms, 18 k-points, bands at 7 k-points): 84 s on 32 vCPUs (AMD EPYC).", "r²SCAN+SOC single point with band energies (52 atoms, 12 k-points, with a search for the band edges over many further k-points): 6.0 min on 16 vCPUs (AMD EPYC).", "Together these used 2.4 vCPU-hours.", "Of these, the runs added for a study of the band edges with spin–orbit coupling (methods run: r²SCAN+SOC) used 97 vCPU-minutes.", "A calculation may also rest on runs that weren't added for it."]}}